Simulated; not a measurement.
{"formula": "Cd2ZnO3", "space_group": "Imm2", "property": "point defect", "of": {"defect": "O vacancy", "site": ["O", "2b", 0, 0.5, 0.7157]}, "method": {"name": "DD-RSH-CAM supercell at one k-point, with the atoms held where r²SCAN left them after a search in PBEsol, and corrected for its size", "program": "VASP 6.6.1, with our DFT code for the band gap and the permittivities, and pydefect 0.10.1 for the correction", "known_error": "Seven anion vacancies' levels were 0.2 eV from measured ones on average."}, "notes": ["Charges from +2 to 0 were calculated, in a supercell of 54 atoms whose images lie 10.3 Å apart. There, at one mean-value k-point, away from Γ, VASP relaxed eight defect structures with PBEsol, and then, with r²SCAN, the best at each charge that the defect held. A relaxation stops, often at its first step in the second functional, once it is predicted to gain under 4 meV more in the first or 8 meV in the second, and that gain is counted. One that runs out of steps may have up to 50 meV left. The size correction (after Kumagai and Oba) uses a static permittivity of 11.1 to 11.8 by axis, from our DFT code's perturbation theory with r²SCAN. That functional gives this crystal a direct gap of only 0.23 eV, so the permittivity is a rough one, from a coarse k-mesh that avoids the points of high symmetry. Of two sites it is on the one that is lowest at a charge of +2, by 0.05 eV in PBEsol. Its other charges were started only there, and on another site its levels may differ.", "The remaining notes are on the crystal's structure and ground state.", "The gap of an oxide of Zn, Cd, In or tetravalent Sn in r²SCAN is often half the real one."], "caution": "Some of these results are doubtful; see the notes after them.", "values": {"host_band_gap_eV": 1.78, "stable_charges": [2, 1, 0], "further_charges_may_be_stable": true, "transition_levels": [{"charges": "+2/+1", "above_valence_band_eV": 1.74, "below_conduction_band_eV": 0.04}, {"charges": "+1/0", "above_valence_band_eV": 1.75, "below_conduction_band_eV": 0.03}]}, "structure": {"cell": {"a": 3.42, "b": 10.414, "c": 4.924}, "sites": [["Cd", "4d", 0, 0.3369, 0], ["Zn", "2a", 0, 0, 0.0044], ["O", "2b", 0, 0.5, 0.7157], ["O", "4d", 0, 0.1548, 0.7773]], "relaxed_in": "r²SCAN", "starting_structure": "a calculated one from the Alexandria database"}, "ground_state": {"method": "r²SCAN", "program": "our DFT code", "energy_above_hull_meV_per_atom": 77, "magnetic_order": "none"}, "notes_on_the_results": {"notes": ["Those differ slightly, which adds to the error of any difference between the runs, and can by itself fail a check.", "VASP then ran DD-RSH-CAM on three of the defect's structures and on the perfect cell, with the atoms held. Those are the states that were stable in r²SCAN or might become so, and the hybrid hasn't tested any other charge. The valence-band top is the perfect cell's highest level, moved by r²SCAN's step from its k-point to the true top, and the gap of 1.8 eV is DD-RSH-CAM's by our DFT code. DD-RSH-CAM's share of exact exchange falls from 100% at short range to 13% at long range, which is the inverse of the crystal's electronic permittivity, and is half way between at 0.4 Å.", "As the Fermi level rises through the gap, the defect's charge goes from +2 to +1, then 0. (+2/+1) lies 1.74 eV above the valence-band top and 0.04 eV below the conduction-band bottom. (+1/0) lies 1.75 eV above the valence-band top and 0.03 eV below the conduction-band bottom. No negative state was found to be stable in the gap.", "Counting from the valence-band top, the study from r²SCAN's energies, in HSE06's gap of 1.3 eV, has (+2/0) at 1.20 eV. That puts (+2/0) 0.06 eV below HSE06's conduction-band bottom.", "At a charge of +2, its 2 nearest Zn (at first 2.00 Å away) move about 0.5 Å outwards, and its 2 nearest Cd (at first 2.20 Å away) move about 0.3 Å outwards. At a charge of +1, with one unpaired electron and 54% of the atoms' spin on two Cd and four O, its 2 nearest Zn (at first 2.00 Å away) move about 0.4 Å outwards, and its 2 nearest Cd (at first 2.20 Å away) move about 0.1 Å inwards. At a charge of 0, its 2 nearest Zn (at first 2.00 Å away) move about 0.2 Å outwards, and its 2 nearest Cd (at first 2.20 Å away) move about 0.35 Å inwards.", "No run was made at a negative charge, since the search stops where PBEsol shows no level of the defect's own for more electrons, so such a state isn't ruled out.", "The charge +1 is stable by only 0.01 eV, which is within this method's error, so it may not be stable at all. In our tests on nine oxides of Zn, Cd or main-group metals, DD-RSH-CAM's gap was always wider than the measured one, by 0.7 eV on average. So this gap may be too wide, and levels may lie nearer one edge or both than is given."]}, "run_times": {"this_property": ["Our DFT code, r²SCAN DFPT permittivity and Born charges with their ground state (6 atoms, 480 k-points, 2,592-point k-mesh for the density and further k-points of its own for the field's response): 49 s on 16 vCPUs (AMD EPYC).", "Our DFT code, RPA@r²SCAN dielectric matrix at one q-point with its ground state (6 atoms, 9 k-points, 787 empty bands, 150 eV screening cutoff): 17 s on 4 vCPUs (AMD EPYC).", "Our DFT code, DD-RSH-CAM single point (6 atoms, 243 k-points): 66 s on 16 vCPUs (AMD EPYC).", "Our DFT code, r²SCAN single point (6 atoms, 120 k-points): 5 s on 4 vCPUs (Intel Xeon 6975P-C).", "Our DFT code, HSE06 single point (6 atoms, 243 k-points): 35 s on 16 vCPUs (AMD EPYC).", "Our DFT code, r²SCAN single point with band energies (6 atoms, 243 k-points, bands at 4 k-points): 11 s on 4 vCPUs (Intel Xeon 6975P-C).", "Our DFT code, r²SCAN DFPT permittivity and Born charges with their ground state (6 atoms, 135 k-points): 6.2 min on 4 vCPUs (AMD EPYC 7R32).", "Our DFT code, r²SCAN DFPT Γ-point phonons with their ground state (6 atoms, 135 k-points): 12 min on 4 vCPUs (Intel Xeon 6975P-C).", "pydefect, finite-size charge corrections, 9 runs: 2 to 3 s each on 4 vCPUs, summing to 21 s.", "Its runs, timed or not, include those on the perfect crystal, and the semilocal search for the defect's structures."]}}